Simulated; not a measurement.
{"formula": "GeSi", "space_group": "F-43m", "property": "point defect", "of": {"defect": "Ga on Si's site"}, "method": {"name": "r²SCAN supercell at one k-point, searched from several starting structures in PBEsol, corrected for its size, and set against HSE06's band edges, with the energies of the states that are stable or nearly so from a larger supercell of 128 atoms", "program": "VASP 6.6.1, with our DFT code for the band edges and the permittivity, and pydefect 0.10.1 for the correction", "known_error": "Twenty-four acceptors' levels were 0.26 eV from measured ones on average, and mostly too deep; formation energies were 0.5 eV off for Schottky and Frenkel pairs, nearly all in halides, and a like calculation of neutral oxygen vacancies was 0.8 eV off; those tests had no larger supercell, with which 21 acceptors' error fell from 0.22 to 0.16 eV."}, "notes": ["Charges from +1 to −1 were calculated, in a supercell of 54 atoms whose images lie 11.8 Å apart. There, at one mean-value k-point, away from Γ, VASP relaxed eight defect structures with PBEsol, and then, with r²SCAN, the best at each charge that the defect held. A relaxation stops, often at its first step in the second functional, once it is predicted to gain under 4 meV more in the first or 8 meV in the second, and that gain is counted. One that runs out of steps may have up to 50 meV left. The size correction (after Kumagai and Oba) uses a static permittivity of 13.0.", "Only the nearest neighbours are listed, so longer bonds may be left out."], "caution": "Some of these results are doubtful; see the notes after them.", "structure": {"cell": {"a": 5.545}, "sites": [["Ge", "4a", 0, 0, 0], ["Si", "4c", 0.25, 0.25, 0.25]], "relaxed_in": "r²SCAN", "starting_structure": "a calculated one from the Materials Project"}, "values": {"host_band_gap_eV": 1.1, "stable_charges": [0, -1], "transition_levels": [{"charges": "0/-1", "above_valence_band_eV": 0.03, "below_conduction_band_eV": 1.07, "kind": "shallow acceptor"}], "formation_energy_with_fermi_level_at_valence_band_top_eV": {"0": 0.51, "-1": 0.55}, "formation_energy_with_fermi_level_in_mid_gap_eV": 0.0, "growth_for_these_energies": {"favours_the_defect": "most", "chemical_potentials_from_elements_at_0_K_eV": {"Ga": 0.0, "Si": 0.0}, "in_equilibrium_with": ["the phases into which the crystal would decompose, in its place", "elemental Ga", "elemental Si"]}}, "ground_state": {"method": "r²SCAN", "program": "our DFT code", "energy_above_hull_meV_per_atom": 13, "magnetic_order": "none"}, "notes_on_the_results": {"notes": ["Aligned by the mean electrostatic potential, HSE06's valence-band top lies 0.20 eV below r²SCAN's, and its conduction-band bottom 0.13 eV above r²SCAN's, whose gap is 0.78 eV with the supercell's settings. Unless it is said below, a deep level stays put while those edges move, so its depth changes by that edge's shift.", "With r²SCAN, VASP also relaxed the states that are stable or nearly so in a larger supercell, of 128 atoms whose images lie 15.7 Å apart, and corrected them likewise. That changed their energies by −0.02 eV at −1. The results include those changes, while the structures and any other state's energy are the first cell's. Counting from the valence-band top, the first cell alone gave (0/−1) shallow, about 0.032 eV from the valence-band top by a hydrogen-like model.", "The level (0/−1) is shallow: no deeper state of its hole was found by a search that began in PBEsol, and a hydrogen-like model with a calculated band mass of 0.4 free-electron masses binds it by roughly 0.032 eV.", "At a charge of −1, it has 4 Ge at 2.40 Å, where Si had 4 Ge at 2.40 Å.", "These energies put the crystal 13 meV per atom above its competing phases of other formulas, which is within the functional's error, so it is taken as level with them, which narrows the chemical potentials' range or fixes them.", "With the Fermi level less than 0.55 eV below the conduction-band bottom its energy is below zero, so it would form until it had pushed the Fermi level back.", "Another form of this crystal is 5 meV per atom lower, so this one may be unstable to a distortion that this supercell can't hold.", "The functionals r²SCAN, HSE06 and DD-RSH-CAM agree that this defect can turn negative (an acceptor level), and that it is stable at a charge of 0 and −1. A level counts here however deep it is, and needn't dope the crystal. No level has a value in two of them. These results aren't independent: each hybrid starts from r²SCAN's structures and spins and tries no other charge, and r²SCAN takes HSE06's band edges.", "Across a series of dopants on Si's site in this crystal, r²SCAN, HSE06 and DD-RSH-CAM mostly agree on the trend of the levels that all three give as values. Among 7 dopants, 18 pairs of those levels have the same charges and lie at least 5% of the gap apart in some functional, and all three put 15 of these pairs in the same order. That leaves out any level that one of them doesn't settle, on which they may agree less. On whether a dopant can turn positive, negative, both or neither anywhere in the gap, they agree for 11 of the 14 whose stable charges all three give.", "The remaining notes are on the crystal's structure and ground state.", "At its size, the gap in r²SCAN is typically 20 to 40% too narrow, by our tests, and can be under half the real one."]}, "run_times": {"this_property": ["Our DFT code, r²SCAN single point (2 atoms, 6×6×6 k-mesh): 2 s on 4 vCPUs (AMD EPYC 9R05).", "Our DFT code, HSE06 single point with band energies (2 atoms, 7×7×7 k-mesh, bands at 3 k-points): 6 s on 16 vCPUs (AMD EPYC).", "Our DFT code, r²SCAN single point with band energies (2 atoms, 432 k-points, bands at 4 k-points): 3 s on 4 vCPUs (Intel Xeon 6975P-C).", "Our DFT code, r²SCAN DFPT Γ-point phonons, permittivity and Born charges with their ground state (2 atoms, 7×7×7 k-mesh, 10×10×10 k-mesh for the density and further k-points of its own for the field's response): 12 s on 4 vCPUs (Intel Xeon 6975P-C).", "pydefect, finite-size charge corrections, 8 runs: 2 to 3 s each on 4 vCPUs (AMD EPYC), summing to 17 s.", "Its runs, timed or not, include those on the perfect crystal, and any on an element, but not those behind its hull of competing phases."]}}